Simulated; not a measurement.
{"formula": "Sc2NiPtC", "space_group": "P4/mmm", "property": "vacancy", "of": {"defect": "C vacancy", "charge": 0}, "method": {"name": "r²SCAN supercell, relaxed in a fixed cell", "program": "dft", "known_error": "In 25 pure metals the vacancy's energy was 0.3 eV from the measured one on average and up to 1.1 eV off; no alloy or metallic compound was checked, and of magnetic compounds only two oxides, whose O vacancies were 0.3 and 0.9 eV too high."}, "notes": ["It is in a supercell of 55 atoms that repeats every 9.6 Å.", "In the compound the chemical potential of C is at most its element's, and wherever it is lower, the vacancy costs less by as much.", "The values leave out spin–orbit coupling."], "values": {"formation_energy_with_its_atom_put_in_its_element_eV": 0.23, "the_same_with_no_atom_moved_eV": 0.81, "element_as": "graphite (space group P6_3/mmc)", "change_of_net_moment_muB": 0.0}, "structure": {"cell": {"a": 4.556, "c": 3.585}, "sites": [["Sc", "2e", 0, 0.5, 0.5], ["Ni", "1a", 0, 0, 0], ["Pt", "1c", 0.5, 0.5, 0], ["C", "1b", 0, 0, 0.5]], "relaxed_in": "r²SCAN", "starting_structure": "a calculated one from the Alexandria database"}, "ground_state": {"method": "r²SCAN", "program": "dft", "energy_above_hull_meV_per_atom": 73, "magnetic_order": "none"}, "notes_on_the_results": {"notes": ["Relaxing moves the nearest atoms: 2 Ni by 0.28 Å inwards. The only distance that shortens by 0.4 Å or more, to under 3.6 Å, is Ni–Ni, from 3.59 to 3.03 Å.", "A learned potential (PET-OMat) gave DFT its first guess, and found no other low minimum by pushing the atoms around this vacancy."]}, "run_times": {"this_property": ["The learned potential PET-OMat, relaxations of a supercell with a vacancy (54 atoms, 1 defect position): 54 s on 16 vCPUs (AMD EPYC).", "r²SCAN relaxation in a fixed cell, 2 runs (3×3×3 k-mesh, 5 steps): 38 s (55 atoms) and 61 s (54 atoms) on 16 vCPUs.", "r²SCAN single point, 5 runs: from 27 s (5 atoms, 1,980 k-points) to 2.8 min (54 atoms, 3×3×3 k-mesh, spin-polarised) on 16 vCPUs, summing to 8.8 min.", "r²SCAN single point (5 atoms, 297 k-points): 29 s on 4 vCPUs (Intel Xeon).", "Together these used 3.0 vCPU-hours.", "Its runs, timed or not, include those on the perfect crystal, but not any shared ones behind its element's energy."]}}